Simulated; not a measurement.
{"formula": "Ni2SiO4", "space_group": "Fd-3m", "property": "the elastic constants, and the bulk, shear and Young's moduli", "method": {"name": "small strains, starting from the crystal as relaxed in PBEsol", "program": "our DFT code", "run_in": "PBEsol", "as_run": ["Our DFT code strained the relaxed crystal, in PBEsol."], "in_general": "The cell is strained slightly along each independent direction, its atoms are relaxed, and the elastic constants are read from the stresses, in the ground state's own method and magnetic order. The moduli are Hill's means for a dense polycrystal at 0 K. They say how a perfect crystal gives at first, and nothing of when it yields or breaks. Our DFT code, VASP or ABINIT gives the forces and stresses, and our own scripts fit the constants to them. Outside our DFT code they also relax the atoms, and they correct VASP's stress for its cutoff."}, "notes": ["Our DFT code strained the relaxed crystal, in PBEsol."], "structure": {"origin_choice": 2, "cell": {"a": 8.015}, "sites": [["Ni", "16c", 0, 0, 0], ["Si", "8b", 0.375, 0.375, 0.375], ["O", "32e", 0.2552, 0.2552, 0.2552]], "relaxed_in": "PBEsol", "starting_structure": "a measured one from the Crystallography Open Database"}, "values": {"bulk_modulus_in_GPa": 222, "shear_modulus_in_GPa": 91, "Young's_modulus_in_GPa": 240}, "notes_on_the_results": {"notes": ["Elastic constants in GPa (atoms relaxed under strains of about 1%, averaged over magnetic domains): C₁₁ = 356, C₁₂ = 154, C₄₄ = 85.0.", "A polycrystal, by Hill's mean: bulk modulus 222 GPa, shear modulus 91.1 GPa, Young's modulus 240 GPa, Poisson's ratio 0.32."]}, "run_times": {"this_calculation": ["Our DFT code, PBEsol relaxation in a fixed cell for the elastic constants, 5 runs (28 atoms, 72 k-points, spin-polarised): from 12 s (1 step) to 80 s (5 steps) on 16 vCPUs, summing to 4.3 min."]}}